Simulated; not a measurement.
{"material": "amorphous Co₄₅B₃₄Fe₂₁", "nominal_atomic_percent": {"B": 34.0, "Co": 45.0, "Fe": 21.0}, "how_its_cells_were_made": "The learned potential PET-OMat-S 1.0 cooled 4 melts of about 100 atoms (starting temperature 2600 to 2800 K) at 71 to 77 K/ps, with its pressure corrected to DFT's, to 45% of their starting temperature, and then to 300 K in a few ps. VASP, in r²SCAN at one k-point, with collinear spin from a ferromagnetic start, then relaxed each glass's atoms and volume at 0 K. So fast a quench leaves more disorder than a real glass has, and the composition may really crystallise or unmix.", "cell": "Number 4 of 4. One cell's values scatter about the glass's.", "atoms_in_the_cell": {"B": 34, "Co": 46, "Fe": 21}, "structure": {"method": "A learned potential's quench, relaxed in r²SCAN by VASP.", "cubic_cell_side_angstrom": 9.725, "positions_angstrom": {"B": [[4.86, 9.29, 3.47], [2.32, 4.01, 9.69], [4.36, 1.58, 0.81], [1.47, 3.7, 4.56], [0.54, 4.43, 0.45], [4.63, 7.73, 2.5], [6.47, 1.98, 5.08], [2.37, 2.49, 3.38], [0.42, 1.32, 0.34], [2.18, 7.26, 8.87], [7.52, 3.97, 2.27], [4.17, 4.65, 7.4], [4.73, 2.24, 5.21], [4.89, 9.29, 7.17], [7.31, 4.65, 6.21], [7.07, 6.14, 5.33], [6.6, 9.24, 7.85], [8.92, 1.73, 7.14], [8.83, 4.89, 9.11], [0.16, 6.96, 6.78], [1.32, 2.83, 0.89], [3.15, 0.19, 0.97], [6.45, 2.64, 8.52], [7.29, 7.68, 8.25], [3.95, 3.57, 6.04], [8.24, 8.44, 3.24], [6.82, 5.5, 1.77], [3.28, 5.0, 1.24], [1.8, 5.39, 4.18], [2.11, 0.73, 4.0], [9.25, 9.47, 9.67], [1.55, 7.73, 2.11], [3.43, 6.01, 4.68], [2.24, 1.33, 7.19]], "Co": [[9.08, 2.83, 1.43], [5.0, 9.45, 1.39], [3.41, 7.72, 0.7], [9.11, 7.79, 1.5], [8.15, 6.16, 7.25], [8.89, 5.34, 1.46], [2.93, 9.01, 2.8], [7.44, 6.44, 9.71], [1.39, 8.32, 7.37], [3.01, 6.38, 2.74], [3.68, 4.01, 3.95], [8.22, 2.87, 5.54], [1.59, 1.19, 2.04], [2.64, 2.16, 5.33], [4.7, 3.33, 9.27], [4.23, 1.55, 7.15], [8.6, 8.97, 7.27], [4.68, 1.64, 3.15], [3.04, 9.49, 5.85], [6.71, 0.13, 2.87], [3.38, 5.59, 8.95], [0.62, 0.73, 8.14], [7.51, 2.26, 3.29], [2.46, 4.92, 5.99], [7.0, 1.28, 6.99], [0.44, 3.07, 8.79], [6.64, 7.6, 1.89], [0.71, 0.37, 5.74], [5.03, 5.55, 5.75], [3.24, 3.03, 1.63], [8.04, 3.65, 7.76], [5.43, 0.27, 5.27], [5.5, 0.81, 8.94], [1.37, 8.99, 0.47], [2.67, 3.38, 7.76], [7.06, 4.05, 0.23], [5.4, 3.82, 2.11], [6.49, 4.13, 4.35], [7.85, 6.15, 3.48], [0.02, 5.38, 5.52], [0.45, 6.5, 3.2], [5.82, 3.37, 6.66], [5.04, 5.96, 0.93], [0.64, 3.02, 6.4], [4.17, 7.81, 4.71], [1.44, 6.25, 0.75]], "Fe": [[1.71, 7.38, 5.2], [6.46, 7.95, 4.25], [5.36, 5.92, 3.38], [1.02, 5.37, 7.97], [2.57, 1.66, 9.39], [8.85, 0.49, 2.01], [5.26, 7.87, 8.97], [0.56, 9.01, 3.56], [0.3, 1.97, 3.96], [6.49, 1.88, 1.15], [8.11, 0.35, 4.83], [6.13, 7.66, 6.53], [8.18, 1.49, 9.16], [3.66, 7.14, 7.06], [3.2, 9.3, 8.47], [9.52, 7.38, 8.94], [1.41, 4.32, 2.45], [7.27, 9.06, 0.19], [8.77, 7.68, 5.19], [9.11, 4.12, 3.71], [5.93, 5.46, 8.15]]}}, "density": {"method": "The volume that VASP's r²SCAN gave after the learned potential's quench.", "known_error": "Against 31 measured amorphous metals it was 3% high on average, and its root-mean-square error in a change was 9%.", "g_per_cm3": 7.67}}